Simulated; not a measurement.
{"material": "amorphous Si₂₉Ge₈Se₆₃", "family": "selector and phase-change alloys", "design": {"base": "Se", "second": "Ge", "second_percent": 8, "third": "Si", "third_percent": 29, "fourth": null, "fourth_percent": 0}, "nominal_atomic_percent": {"Ge": 8.0, "Se": 63.0, "Si": 29.0}, "method": "One cell of this glass, which learned potentials quenched from the melt and DFT then relaxed. One cell's values scatter about the glass's. The melts were cooled under a load, which was chosen to bring six trial glasses near their measured densities. So fast a quench leaves more disorder than a real glass has, and the composition may really crystallise or unmix. VASP then calculated the cells in r²SCAN+rVV10 at one k-point, without spin. A cell counts as relaxed if no force is over 0.15 eV/Å. A learned potential proposes how the ions follow a strain or a field, and directions in which it slides are pinned. That can leave one cell's modulus a fifth too high. The moduli are Voigt's averages, an upper bound. Neighbours are counted within 0.4 Å of the sum of their covalent radii but not across four-membered rings, and their means are over the atoms. The mean bond length averages each kind of bond's median. The formation energy is from the elements' crystals and molecules, whose runs had their own cutoff and k-meshes, with no correction. The electrons' responses are plain r²SCAN's. The spectrum is of independent electrons on a finer mesh, with the empty bands raised by HSE06's shift. Tauc's line is fitted where α is 100,000 to 400,000 per cm. The index is at 1550 nm, from that spectrum alone. The index leaves out the defects' absorption, below the Tauc gap or under 0.25 eV in r²SCAN. A nearly gapless cell's index can be a fifth from the others'.", "check_against_measurements": {"summary": "Against measurements on chalcogenide films and glasses, this method's mean error, and its root-mean-square error in a change, were: density 3% low and 4% (32 cases, and 1 with no value); Young's modulus 14% low and 20% (32 cases); index 7% high and 11% (18 cases); dielectric constant κ 4% high and 24% (8 cases, and 2 with no value); Tauc gap 22% low and 29% (27 cases). Over amorphous materials of all sorts, they were 1% high and 2% for 50 bond lengths, and 1% high and 13% for 53 coordination numbers. Between like materials the Tauc gap did no better than predicting no change. There were too few cases to judge dielectric constant κ. No formation energy or thermal conductivity was compared.", "properties": {"density": {"bar": "met", "least_change_taken_as_resolved": "10%"}, "Young's modulus": {"bar": "missed, with an error in a change of 20%, against a bar of 13% and 44% for predicting no change", "least_change_taken_as_resolved": "22%"}, "refractive index": {"bar": "missed, with an error in a change of 11%, against a bar of 3.5% and 22% for predicting no change", "least_change_taken_as_resolved": "13%"}, "mean bond length": {"bar": "missed, with an error in a change of 2.7% among films, against a bar of 2% and 22% for predicting no change", "least_change_taken_as_resolved": "4%"}, "mean coordination number": {"bar": "missed, with an error in a change of 13% (15% among films), against a bar of 10% and 69% for predicting no change", "least_change_taken_as_resolved": "17%"}}, "failed": {"Tauc gap, between like materials": "an error in a change of 29%, against a bar of 9% and 24% for predicting no change"}}, "atoms_in_the_cell": {"Ge": 8, "Se": 63, "Si": 29}, "density_g_per_cm3": 3.358, "youngs_modulus_gpa": 11.397, "mean_coordination": 2.72, "mean_bond_length_angstrom": 2.333, "formation_energy_ev_per_atom": -0.344, "bulk_modulus_gpa": 9.351, "shear_modulus_gpa": 4.394, "failures": [], "structure_from_the_learned_potential": {"cubic_cell_side_angstrom": 14.551, "positions_angstrom": {"Ge": [[6.234, 2.569, 11.879], [12.293, 7.698, 4.75], [3.593, 2.825, 11.965], [0.793, 8.861, 8.576], [10.772, 0.272, 11.94], [10.004, 11.694, 14.232], [1.85, 11.981, 10.82], [11.431, 2.059, 7.986]], "Se": [[2.073, 4.952, 5.021], [1.06, 4.63, 1.209], [7.386, 13.859, 0.297], [7.511, 3.864, 4.22], [9.475, 1.85, 13.286], [2.963, 12.698, 12.828], [14.431, 8.151, 6.145], [2.575, 1.58, 14.148], [12.578, 3.649, 9.608], [0.498, 1.631, 6.119], [11.629, 5.052, 1.278], [4.346, 2.154, 6.396], [11.213, 13.622, 0.568], [6.014, 2.931, 1.164], [1.792, 4.49, 12.062], [13.453, 2.655, 13.85], [6.68, 9.035, 1.652], [9.744, 0.801, 9.523], [3.199, 8.943, 1.743], [5.135, 5.662, 6.97], [7.589, 6.72, 9.181], [8.655, 9.576, 5.917], [11.111, 7.139, 8.177], [3.166, 8.471, 7.796], [4.615, 12.352, 1.749], [8.142, 11.815, 3.279], [8.123, 5.989, 1.098], [4.648, 6.22, 14.177], [2.371, 1.833, 3.125], [5.776, 9.998, 10.153], [10.986, 8.419, 0.847], [14.113, 7.312, 2.982], [7.383, 8.173, 12.724], [3.252, 12.142, 8.934], [5.726, 3.133, 9.466], [1.245, 10.649, 3.698], [9.865, 3.883, 7.288], [13.288, 14.14, 9.048], [3.079, 13.484, 5.434], [13.015, 2.596, 3.181], [2.615, 1.092, 10.527], [10.946, 7.73, 11.615], [1.806, 4.093, 8.402], [9.52, 1.603, 2.451], [13.066, 4.759, 6.073], [9.19, 10.292, 9.362], [4.973, 10.19, 4.813], [7.539, 4.618, 12.208], [14.467, 6.834, 9.911], [10.734, 12.683, 6.826], [12.074, 10.195, 4.354], [14.211, 13.771, 3.398], [14.227, 14.312, 12.683], [2.02, 9.62, 11.108], [6.202, 0.378, 3.87], [12.869, 10.031, 9.302], [4.971, 6.1, 3.25], [4.459, 6.463, 10.731], [9.084, 12.836, 12.076], [6.963, 12.45, 6.948], [13.998, 7.329, 13.85], [12.563, 10.752, 13.391], [14.5, 11.922, 6.669]], "Si": [[0.595, 4.077, 6.486], [1.057, 12.588, 4.81], [9.401, 0.447, 0.513], [4.952, 7.532, 1.478], [11.023, 13.543, 8.918], [4.933, 10.222, 2.507], [13.489, 3.77, 1.284], [14.116, 10.188, 5.218], [6.604, 4.805, 2.352], [2.686, 1.15, 5.275], [1.939, 0.117, 12.455], [1.049, 3.369, 13.851], [6.295, 7.829, 10.717], [6.634, 13.25, 2.377], [5.745, 5.374, 9.179], [7.061, 11.028, 5.162], [6.885, 6.141, 13.694], [8.937, 11.335, 7.342], [7.325, 2.073, 2.835], [14.084, 12.956, 10.861], [12.097, 8.467, 13.421], [3.623, 9.918, 9.42], [10.373, 11.902, 10.446], [0.244, 1.351, 3.751], [3.402, 4.241, 6.745], [12.471, 11.283, 11.17], [12.466, 7.813, 9.875], [11.7, 4.932, 8.008], [12.783, 7.019, 1.24]]}}, "structure_relaxed_by_dft": {"cubic_cell_side_angstrom": 14.66, "positions_angstrom": {"Ge": [[6.165, 2.723, 12.206], [12.614, 7.708, 4.731], [3.46, 2.945, 12.111], [0.889, 8.968, 8.36], [10.869, 0.239, 12.047], [10.117, 11.608, 14.108], [1.781, 11.943, 10.852], [11.667, 2.131, 8.045]], "Se": [[2.288, 5.114, 5.364], [0.999, 4.597, 1.147], [7.232, 13.882, 0.185], [7.624, 3.75, 4.215], [9.376, 1.722, 13.323], [2.873, 12.65, 12.882], [0.25, 8.322, 5.722], [2.746, 1.499, 14.227], [12.678, 3.74, 9.7], [0.555, 1.858, 6.462], [11.771, 4.941, 0.904], [4.438, 2.117, 6.473], [11.121, 13.585, 0.494], [6.09, 2.998, 1.121], [1.177, 3.977, 12.141], [13.689, 1.908, 0.116], [6.575, 9.062, 1.823], [9.956, 0.827, 9.584], [3.093, 8.866, 2.148], [5.509, 5.539, 7.165], [7.737, 6.817, 9.45], [8.688, 9.769, 5.853], [11.186, 7.249, 8.171], [3.312, 8.36, 7.906], [4.472, 12.331, 1.752], [8.037, 11.937, 3.213], [8.14, 6.12, 1.247], [4.624, 6.289, 14.434], [2.164, 2.085, 3.324], [5.759, 10.006, 10.331], [11.054, 8.361, 0.615], [14.182, 7.258, 2.75], [7.353, 8.254, 12.954], [3.194, 12.073, 8.953], [6.133, 3.102, 9.725], [1.018, 11.219, 3.287], [10.167, 3.939, 7.166], [13.43, 14.184, 8.937], [2.914, 13.714, 5.445], [13.06, 3.191, 3.654], [3.151, 0.98, 10.662], [11.09, 7.86, 11.534], [2.169, 4.18, 8.724], [9.472, 1.38, 2.396], [13.563, 5.231, 6.424], [9.264, 10.418, 9.315], [4.944, 10.422, 4.968], [7.555, 4.713, 12.483], [14.58, 6.966, 9.79], [10.787, 12.851, 6.789], [12.159, 10.149, 4.245], [13.955, 14.328, 3.756], [14.476, 0.004, 12.414], [1.966, 9.59, 11.133], [5.994, 0.379, 3.694], [13.016, 10.215, 9.261], [5.017, 5.993, 3.392], [4.543, 6.396, 10.857], [9.169, 12.923, 12.042], [7.036, 12.648, 6.963], [14.122, 7.354, 13.761], [12.713, 10.839, 13.366], [14.59, 11.937, 6.538]], "Si": [[0.845, 4.263, 6.879], [0.865, 12.937, 4.74], [9.281, 0.281, 0.424], [4.88, 7.519, 1.7], [11.149, 13.642, 8.891], [4.834, 10.263, 2.675], [13.574, 3.711, 1.5], [14.266, 10.346, 4.922], [6.68, 4.799, 2.423], [2.641, 1.289, 5.408], [2.127, 0.066, 12.448], [0.924, 3.021, 14.143], [6.313, 7.854, 10.922], [6.481, 13.306, 2.278], [5.989, 5.342, 9.407], [7.055, 11.227, 5.175], [6.877, 6.239, 13.963], [8.998, 11.497, 7.311], [7.318, 2.005, 2.78], [14.205, 13.074, 10.805], [12.249, 8.53, 13.358], [3.633, 9.864, 9.512], [10.467, 11.99, 10.411], [0.061, 1.742, 4.128], [3.678, 4.249, 6.968], [12.57, 11.424, 11.142], [12.612, 7.989, 9.796], [11.888, 5.056, 8.065], [12.86, 6.952, 1.001]]}}, "run_times": ["melt and quench on a learned NEP in LAMMPS, and an anneal on PET-MAD-S 1.6, 6 runs (100 atoms): 942 to 972 s each on 4 vCPUs (AMD EPYC).", "r²SCAN+rVV10 relaxation in VASP, 6 runs (100 atoms): 498 to 2,041 s each on 16 vCPUs (AMD EPYC, Intel Xeon).", "r²SCAN response to a field in VASP, 4 runs (100 atoms): 1,126 to 1,558 s each on 16 vCPUs (AMD EPYC, Intel Xeon).", "r²SCAN+rVV10 force constants in VASP, 4 runs (100 atoms): 543 to 1,354 s each on 16 vCPUs (AMD EPYC).", "r²SCAN+rVV10 elastic constants in VASP, 6 runs (100 atoms): 1,027 to 1,638 s each on 16 vCPUs (AMD EPYC, Intel Xeon).", "HSE06 levels in VASP, 4 runs (100 atoms): 160 to 232 s each on 16 vCPUs (AMD EPYC, Intel Xeon).", "r²SCAN optical spectrum in VASP, 4 runs (100 atoms): 464 to 737 s each on 16 vCPUs (AMD EPYC, Intel Xeon)."]}